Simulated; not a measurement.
{"formula": "Ti3Fe2Ag", "space_group": "P4/mmm", "property": "magnetocrystalline anisotropy and orbital moments", "method": {"name": "r²SCAN with spin–orbit coupling, in the projected form, by second variation, summed by tetrahedra", "program": "dft", "known_error": "On 20 ferromagnetic metals in our tests, given their measured structures and orders, it had the measured easy direction for 16 and the anisotropy constant within a factor of two for 10, but another order can reverse its sign. r²SCAN has no unique form for spins that can tilt. On 60 random magnets with small cells, in the DFT code but with smearing, older PAW data and coarser k-meshes, the spin–orbit part in its multicollinear form, which we trust less, differed from the projected form's by a median of 21%, and had the other sign for 6. In the projected form, second variation came within 10% of self-consistent runs for 56 of the 58 of those that had both."}, "notes": ["The anisotropy is for 0 K, and includes the dipolar energy. We haven't tested the orbital moments against measurements.", "An element's sites are numbered as they come in the structure.", "The remaining notes are on the crystal's structure and ground state.", "r²SCAN puts the magnetic metals Cr, Fe and Co too low in energy beside many of their compounds, so one that has been made can seem unstable, most of all where that element is among its competing phases.", "r²SCAN can give a metal moments that are too large, or that the real one lacks, and can choose the wrong order."], "structure": {"cell": {"a": 2.998, "c": 9.814}, "sites": [["Ti", "1a", 0, 0, 0], ["Ti", "2g", 0, 0, 0.2981], ["Fe", "2h", 0.5, 0.5, 0.1562], ["Ag", "1d", 0.5, 0.5, 0.5]], "relaxed_in": "r²SCAN", "starting_structure": "a guess, made by putting other elements into a known structure and scaling its cell"}, "values": {"anisotropy_constant_MJ_per_m3": -0.2, "anisotropy_energy_meV_per_magnetic_atom": -0.055, "easy_plane_at_right_angles_to": "c", "direction_is_clear_of_the_k_point_error": true, "orbital_moments_μB": {"spins along c": {"Ti1": -0.015, "Ti2": -0.013, "Fe": 0.03}, "spins along a": {"Ti1": -0.016, "Ti2": -0.013, "Fe": 0.03}}}, "ground_state": {"method": "r²SCAN", "program": "dft", "energy_above_hull_meV_per_atom": 51, "magnetic_order": "antiferromagnetic"}, "notes_on_the_results": {"notes": ["In the calculated order, spins are parallel out to 6.70 Å, and opposed in 1/5 of the Fe–Fe pairs at 6.74 Å and in 1/3 at 7.38 Å. The real crystal's pattern can be another.", "Spin–orbit coupling is added to the collinear state by second variation. In r²SCAN the spin moments within atomic spheres are Ti1 ±0.76, Ti2 ±0.56, Fe ±1.71 μB. The magnetic atoms are taken to be those of Fe.", "The spins lie in the plane at right angles to c. Along c they cost 0.055 meV per magnetic atom more, so K = −0.198 MJ/m³, to within about 0.002 from the k-points and how they are summed.", "In meV per magnetic atom, the energy along a less that along c is made of −0.046 from spin–orbit coupling in second variation with smearing, +0.000 from removing the smearing and −0.009 from the dipolar fields between the atoms (without a sample's shape). Half the change in each element's spin–orbit energy is Ti +0.010, Fe −0.027, Ag −0.027. That splits what two elements cause together equally between them, and would add up to the first part if second order were exact.", "Orbital moments are means over a site's atoms, projected on orthogonalised (Löwdin) atomic orbitals, in second variation, and positive where parallel to the atom's spin.", "The dipolar part is summed over the spin density of the run without spin–orbit coupling. It leaves out each atom's field on itself, taking an atom to be all the points that lie nearest to it.", "In its projected form, r²SCAN sees the spin density only along the direction that is being tested, so a tilt of the spins away from that direction has no exchange field.", "The finest k-mesh has 1,936 points. The directions' energies are summed on it by tetrahedra, which have no smearing but converge more slowly with the k-mesh. The density, the spin and orbital moments and the elements' shares have a Gaussian smearing of 0.1 eV. The PAW data and the cutoff, of 561 eV, are the defaults of the DFT code."]}, "run_times": {"this_property": ["r²SCAN single point (12 atoms, 242 k-points, spin-polarised): 44 s on 4 vCPUs (Intel Xeon).", "NumPy and SciPy, dipolar sum over the spin density: 11 s on 4 vCPUs (Intel Xeon).", "r²SCAN single point with force-theorem magnetic anisotropy, continued from the converged state, 2 runs (12 atoms, 242 k-points, spin-polarised): 2.0 min and 5.8 min (1,936-point k-mesh for the non-self-consistent bands) on 4 vCPUs (Intel Xeon).", "Together these used 35 vCPU-minutes."]}}